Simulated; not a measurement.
{"formula": "RbSn2(PO4)3", "space_group": "R-3", "property": "point defect", "of": {"defect": "Rb vacancy", "site": ["Rb", "3a", 0, 0, 0]}, "method": {"name": "r²SCAN supercell at one k-point, searched from several starting structures in PBEsol, corrected for its size, and set against HSE06's band edges", "program": "VASP 6.6.1, with our DFT code for the band edges and the permittivity, and pydefect 0.10.1 for the correction", "known_error": "This sort of defect wasn't checked systematically, but donors' levels deeper than 0.1 eV were 0.4 eV from measured ones on average, and anion vacancies' 0.6 eV, and localised holes were up to 0.8 eV too deep; formation energies were 0.5 eV off for Schottky and Frenkel pairs, nearly all in halides, and a like calculation of neutral oxygen vacancies was 0.8 eV off."}, "notes": ["Charges from +1 to −1 were calculated, in a supercell of 108 atoms whose images lie 9.4 Å apart. There, at one mean-value k-point, away from Γ, VASP relaxed seven defect structures with PBEsol, and then, with r²SCAN, the best at each charge that the defect held. A relaxation stops, often at its first step in the second functional, once it is predicted to gain under 4 meV more in the first or 8 meV in the second, and that gain is counted. One that runs out of steps may have up to 50 meV left. The size correction (after Kumagai and Oba) uses a static permittivity of 6.7. Of two sites it is on the one that is lowest at a charge of −1, by 0.00 eV in PBEsol. Its other charges were started only there, and on another site its levels may differ.", "The remaining notes are on the crystal's structure and ground state.", "The gap in r²SCAN is typically 20 to 30% too narrow, by our tests."], "caution": "Some of these results are doubtful; see the notes after them.", "values": {"host_band_gap_eV": 5.7, "stable_charges": [0, -1], "further_charges_may_be_stable": true, "transition_levels": [{"charges": "0/-1", "above_valence_band_eV": 1.56, "below_conduction_band_eV": 4.14, "kind": "hole localised at the defect"}], "formation_energy_with_fermi_level_at_valence_band_top_eV": {"0": 1.58, "-1": 3.14}, "formation_energy_with_fermi_level_in_mid_gap_eV": 0.29, "growth_for_these_energies": {"favours_the_defect": "most", "chemical_potentials_from_elements_at_0_K_eV": {"Rb": -4.25}, "in_equilibrium_with": ["O₂ gas at 1000 K and 1 bar", "solid SnP₂O₇ from the Materials Project", "solid SnO₂ from the Materials Project"]}, "opposite_growth": {"chemical_potentials_from_elements_at_0_K_eV": {"Rb": -2.38}, "in_equilibrium_with": ["solid RbSn₄(PO₄)₃ (structure by analogy)", "solid Rb₂Sn(PO₄)₂ from OQMD"], "adds_to_formation_energy_eV": 1.88}, "unpaired_electrons": {"0": 1, "-1": 0}, "capture_of_a_carrier": {"charge_before": 0, "captures": "electron", "zero_phonon_line_eV": 4.14, "relaxation_energy_eV": 1.43, "mean_phonon_energy_meV": 82, "huang_rhys_factor": 17.5, "classical_barrier_to_nonradiative_capture_eV": 1.27, "emission_peak_if_radiative_eV": 2.7, "emission_width_at_300_K_eV": 0.84}}, "structure": {"cell": {"a": 8.332, "c": 24.115}, "sites": [["Rb", "3a", 0, 0, 0], ["Rb", "3b", 0, 0, 0.5], ["Sn", "6c", 0, 0, 0.1493], ["Sn", "6c", 0, 0, 0.3443], ["P", "18f", 0.0017, 0.2894, 0.2505], ["O", "18f", 0.0299, 0.8265, 0.0955], ["O", "18f", 0.0392, 0.2174, 0.1965], ["O", "18f", 0.0743, 0.8557, 0.3964], ["O", "18f", 0.0896, 0.8593, 0.7042]], "relaxed_in": "r²SCAN", "starting_structure": "a measured one from the Crystallography Open Database"}, "ground_state": {"method": "r²SCAN", "program": "our DFT code", "energy_above_hull_meV_per_atom": 0, "magnetic_order": "none"}, "notes_on_the_results": {"notes": ["Aligned by the mean electrostatic potential, HSE06's valence-band top lies 0.86 eV below r²SCAN's, and its conduction-band bottom 0.28 eV above r²SCAN's, whose gap is 4.56 eV with the supercell's settings. These values leave out spin–orbit coupling, which hardly changes the ground state's gap. Unless it is said below, a deep level stays put while those edges move, so its depth changes by that edge's shift.", "At the level (0/−1) the hole is localised on a single O (one with 1 P and 1 Sn neighbours). Its energy is taken from the orbital that it empties, in the distorted cell with that orbital filled, since r²SCAN would spread it out, and moves with the valence-band top from r²SCAN to HSE06. It isn't known whether the defect can turn positive, since no starting structure put a second hole into the first one's distortion.", "At a charge of −1, its 12 nearest O (at first 2.80 to 3.28 Å away) move by under 0.05 Å on average. At a charge of 0 the defect has the localised hole. 75% of its orbital is on one O, with 15% in all on two more O nearby. The first O's bond to P, of 1.52 Å, lengthens by 0.09 Å, and its bond to Sn, of 2.03 Å, lengthens by 0.20 Å.", "At a charge of 0 the defect can capture an electron from the conduction-band bottom, which frees 4.14 eV. The atoms then move, by 3.5 amu^½ Å in mass-weighted distance, and give 1.43 eV to phonons, so the emission peaks at 2.70 eV. Of that relaxation, 0.35 eV is the correction for the cell's size, mostly for the ions' polarisation beyond it. The motion and its forces are only those within the cell. By the forces that set off that motion, the phonons' mean energy is 82 meV, and so the Huang–Rhys factor is 17. That makes the band 0.81 eV wide at half its height in the cold, and 0.84 eV at 300 K. The two states' parabolas cross 1.3 eV up, which is the classical barrier to capture without light. Any error in HSE06's gap passes into these energies. Stiff modes rule the phonons' mean energy, so the Huang–Rhys factor is a lower bound. The electron is taken from its band's edge, though by this method it first traps itself in this crystal, by 0.64 eV, which would lower the zero-phonon line by as much. In our tests in GaN, this method's emission peaks were 0.15 to 0.9 eV too low.", "By this method a hole also traps itself in the perfect crystal, by 0.92 eV, so no more than the rest of its depth binds it to the defect.", "O₂ is taken as no richer than at 1000 K and 1 bar, and all else is at 0 K. With the Fermi level less than 2.56 eV below the conduction-band bottom its energy is below zero, so it would form until it had pushed the Fermi level back.", "HSE06 often makes so wide a gap too narrow, by a few tenths of an eV or, in the widest, by over 2 eV, so levels may lie further from one edge or both than is given, and one just inside the true gap may be missed. The edges' error also passes into the formation energies of charged states, and of those with a shallow or localised carrier."]}, "run_times": {"this_property": ["Our DFT code, r²SCAN single point (36 atoms, 25 k-points): 11 s on 4 vCPUs (AMD EPYC).", "Our DFT code, HSE06 single point (36 atoms, 16 k-points): 59 s on 16 vCPUs (AMD EPYC).", "Our DFT code, r²SCAN single point with band energies (36 atoms, 50 k-points, bands at 4 k-points): 9 s on 16 vCPUs (AMD EPYC).", "Our DFT code, r²SCAN DFPT Γ-point phonons, permittivity and Born charges with their ground state (36 atoms, 25 k-points, further k-points of its own for the field's response): 83 s on 16 vCPUs (AMD EPYC).", "pydefect, finite-size charge corrections, 14 runs: 2 to 3 s each on 4 vCPUs (AMD EPYC), summing to 39 s.", "Its runs, timed or not, include those on the perfect crystal, and any on an element, but not those behind its hull of competing phases."]}}